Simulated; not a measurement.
{"formula": "HoZn3", "space_group": "Pnma", "property": "surface energy and work function", "of": {"face": "(1 0 1)", "termination": "Zn, with Ho at 0.28 Å beneath it as cut"}, "method": {"name": "r²SCAN on a slab", "program": "our DFT code", "known_error": "In our r²SCAN tests, work functions were 0.2 eV too low on average and up to 0.7 (37 faces of 16 crystals), and five elements' mean surface energies within 21% of measurement; compounds' are untested."}, "notes": ["The surface stress is rough: in our test on one face of a metal, it went from 0.8 to 1.9 N/m with the mesh and the thickness.", "The cut breaks 23.3 Ho–Zn (2.95 to 3.16 Å) and 23.3 Zn–Zn (2.54 to 3.04 Å) bonds per nm², for the two new faces together.", "The slab is bare and stoichiometric. A learned potential (PET-OMat) chose its cut and starting positions, from which r²SCAN relaxed it. A reconstruction may have been missed, and no other thickness was tried.", "The remaining notes are on the crystal's structure and ground state.", "Ho is calculated as trivalent, with its 4f electrons held in the core, so their moment and levels are left out. Its PAW file is pslibrary's, regenerated with an added f projector that was set by agreement with VASP."], "caution": "The crystal's structure or ground state is in some doubt; see the notes after the results.", "structure": {"cell": {"a": 6.62, "b": 4.308, "c": 9.925}, "sites": [["Ho", "4c", 0.2198, 0.25, 0.1615], ["Zn", "4c", 0.0831, 0.25, 0.8534], ["Zn", "4c", 0.2795, 0.25, 0.4563], ["Zn", "4c", 0.4624, 0.25, 0.895]], "relaxed_in": "r²SCAN", "starting_structure": "a measured one from the Crystallography Open Database", "slab": {"atoms": 32, "thickness_A": 11.0, "surface_cell": {"a": 4.31, "b": 11.93, "gamma": 90.0}}}, "values": {"surface_energy_J_per_m2": 1.38, "work_function_eV": 3.71, "tensile_surface_stress_averaged_over_directions_N_per_m": 0.5, "outer_atoms_move_out_from_slab_middle_A": {"Zn": -0.2}}, "ground_state": {"method": "r²SCAN", "program": "our DFT code", "energy_above_hull_meV_per_atom": 0, "magnetic_order_without_4f_moments": "none"}, "notes_on_the_results": {"notes": ["Another cut of this face gives 1.46 J/m².", "The remaining notes are on the crystal's structure and ground state.", "Only estimates put some other structures of this formula higher, so one may still be lower. They rest partly on a stored DFT result in VASP's r²SCAN, shifted by a fit to the scale of our DFT code's r²SCAN, and partly on a structure that a learned potential relaxed, and DFT didn't."]}, "run_times": {"this_property": ["The learned potential PET-OMat, first guess at the structure, which DFT may not use (16 atoms): 10 s on 4 vCPUs (AMD EPYC).", "The learned potential PET-OMat, screening and relaxations of candidate slabs, 3 runs (at most 112 atoms): from 1.7 min (1 face) to 5.9 min (14 faces) on 16 vCPUs (AMD EPYC), summing to 9.3 min.", "Our DFT code, r²SCAN relaxation in a fixed cell, 6 runs (cell with vacuum): from 24 s (32 atoms, 36 k-points, 4 steps) to 2.1 min (64 atoms, 20 k-points, 5 steps) on 16 vCPUs (AMD EPYC), summing to 5.2 min.", "Our DFT code, r²SCAN single point, 10 runs: from 20 s (16 atoms, 819 k-points) to 2.7 min (64 atoms, 42 k-points, cell with vacuum) on 16 vCPUs (AMD EPYC), summing to 8.0 min.", "Together these used 6.0 vCPU-hours.", "These runs were for 6 cuts of its faces together."]}}